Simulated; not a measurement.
{"material": "amorphous SiO₂/largely crystalline HfO₂ with an oxide layer of Sn, at 10.9×10¹⁴ cations/cm²", "family": "thinner and thicker dipole layers between amorphous silica and largely crystalline hafnia", "design": {"dopant": "Sn", "codopant": null, "share": 50, "cations": 12}, "added_cations_1e14_per_cm2": {"Sn": 10.88}, "method": "Learned potentials made this structure. NEP89 quenched the two films, and PET-MAD relaxed them, and then, with every mass set to 25 u, melted the middle of the stack at 5000 K, held it at 3200 K for 4.5 ps, cooled it to 1400 K in 9 ps and then to 100 K, and relaxed it. r²SCAN at 500 eV (PAW, Γ point, dipole correction) then relaxed it for up to 12 steps, towards 0.12 eV/Å. Atoms tagged 0 stayed where the potentials put them, and those tagged 2 moved as one body. The undoped stacks' and crystalline oxides' values were calculated beforehand in the DFT code, with the same PAW files. A threshold shift is the vacuum step of a blank, which is the same stack with a layer of HfO₂, less this stack's. The blank's layer has as many cations as this one. What HSE06 adds to the blank is taken from a blank with eight. No cell was tested for whether bonds still join the silica to the hafnia.", "check_against_measurements": "At this dose the method failed its check. With La, Al and Y, mean shifts from the blank were 0.37 V off, where predicting no shift gives 0.29, though the three came out in the measured order. From the stack with no layer, which wasn't the check's zero, they were 0.20 V off. The measured values were interpolated or scaled from other doses, and the other elements and quantities are unchecked at this one. No measured shift was compared for Sn.", "limits": "There is no silicon channel, gate metal or fixed charge, and the layer was put at the interface by hand. The potentials have no explicit long-range electrostatics. PET-MAD's energies favour large dipoles more than r²SCAN's do, so it probably exaggerates differences between layers. The slab's free faces can set its gap. The melt's height is fixed by an assumed volume for each oxide, which the added thickness mostly repeats.", "note": "This is one small glass. Its step scatters from glass to glass by 0.6 to 1.2 V, depending on the layer, so only the mean of many is a prediction. A state's shares are as the DFT code divides it among the atoms, and another division would give other shares.", "zero_of_the_shifts": "The blank only adds HfO₂ to HfO₂, which should shift nothing, yet its vacuum step lies 0.41 ± 0.05 V from that of the stack with no layer, for an unknown cause. So the zero of these shifts is unsure by about that much, and those from the blank were mostly more negative than the measured ones.", "threshold_shift_of_all_cells_V": {"mean": 0.073, "standard_error": 0.07, "cells": 122, "mean_from_the_stack_with_no_layer": 0.473}, "r2SCAN": {"vacuum_step_hafnia_less_silica_eV": -1.48, "slab_gap_eV": 2.128, "highest_filled_state_shares": {"O": 0.96, "Si": 0.0, "Hf": 0.02, "Sn": 0.01}, "lowest_empty_state_shares": {"O": 0.59, "Si": 0.02, "Hf": 0.02, "Sn": 0.37}, "threshold_shift_V": -0.398, "largest_force_left_eV_per_angstrom": 0.09, "dopants": {"Sn": {"effective_coordination_number": 4.95, "oxygen_bond_angstrom": 2.031, "share_of_its_oxygens_on_Si": 0.39, "share_of_its_oxygens_on_Hf": 0.34}}, "Si_O_Si_bridges": 41, "oxygens_on_one_Si": 14, "O_O_bonds": 0}, "structure_from_the_learned_potentials": {"cell_angstrom": [10.5, 10.5, 31.0], "elements": "O O O O O O Si O O O O Si O Si O O O O O O Si Si O O O Si O O Si Si O O Si O O O Si Si O O O Si O Si O Si O O O O O Si Si Si O O Si Si O Si O Si O Si O O O Si O O O Si O O O Hf O O O Hf Hf Hf O O O Hf Hf O O O O O O O O O O O Hf O O Hf O Hf O Hf O O Hf Hf O O Hf O O Hf Hf Hf O O O O O Hf Hf Hf O O O O O O Hf O O O Hf Hf O O Hf Hf O O Sn O O O Sn O O O O O Sn Sn Sn Sn O O O O O O O Sn Sn O O Sn Sn O O O O O Sn O Sn O", "tags": "100011010110110101000100011010111101001101001011100110001101101100100010121122221211212212122221111112212112212121122112222121111212211211122212111111111111111111111111111111111111", "positions_angstrom": [[2.384, 5.446, 12.308], [0.661, 9.747, 8.272], [6.392, 0.08, 6.008], [7.056, 6.276, 7.897], [1.24, 1.791, 12.879], [6.631, 4.398, 9.806], [3.548, 4.322, 8.519], [1.645, 0.054, 15.774], [1.014, 5.761, 5.65], [0.48, 0.214, 10.618], [3.447, 6.9, 15.444], [2.032, 4.522, 5.948], [4.971, 6.227, 11.869], [6.506, 9.207, 10.008], [0.21, 8.219, 6.154], [8.667, 1.968, 9.546], [8.786, 9.761, 6.997], [3.566, 5.288, 9.83], [6.623, 9.384, 8.422], [3.448, 2.837, 9.167], [7.683, 5.137, 8.828], [3.435, 9.958, 10.493], [4.848, 4.446, 7.55], [6.923, 8.059, 6.072], [3.56, 4.6, 5.297], [10.148, 6.586, 9.59], [4.416, 3.767, 11.903], [0.083, 6.417, 8.061], [0.794, 9.332, 9.82], [8.781, 2.547, 8.022], [6.673, 1.759, 11.284], [10.09, 5.029, 12.822], [10.491, 8.516, 13.513], [0.777, 2.03, 17.258], [0.452, 0.403, 5.894], [0.528, 7.386, 12.517], [10.4, 6.648, 6.451], [6.131, 1.59, 6.575], [0.673, 5.74, 10.494], [6.013, 8.156, 13.235], [1.228, 3.154, 5.5], [0.806, 5.848, 12.095], [7.602, 1.926, 7.134], [0.953, 1.858, 6.461], [10.193, 8.153, 10.019], [5.069, 4.354, 5.943], [8.711, 5.918, 9.812], [2.252, 8.808, 10.372], [3.931, 1.534, 14.868], [2.431, 1.623, 7.07], [10.278, 2.245, 7.515], [0.352, 0.587, 16.667], [8.095, 1.154, 10.848], [3.51, 1.493, 8.262], [5.62, 2.829, 5.623], [5.017, 1.381, 7.728], [6.34, 7.099, 12.064], [8.524, 5.131, 13.332], [8.871, 6.285, 5.964], [3.764, 5.197, 11.455], [7.725, 10.114, 10.569], [7.275, 6.494, 6.306], [6.754, 7.747, 10.648], [0.249, 0.753, 12.129], [2.263, 4.556, 7.56], [8.531, 4.134, 7.89], [9.193, 1.22, 12.081], [10.399, 9.663, 6.827], [6.222, 5.468, 5.551], [3.064, 0.186, 9.071], [3.328, 0.303, 11.84], [7.186, 9.444, 6.887], [7.477, 7.26, 18.58], [4.042, 10.266, 25.691], [4.042, 9.259, 21.799], [9.354, 7.943, 21.657], [9.278, 2.619, 23.69], [7.538, 7.826, 25.646], [7.544, 10.269, 25.694], [5.789, 3.867, 25.274], [5.822, 2.736, 21.528], [7.541, 1.208, 24.169], [0.543, 6.796, 22.119], [5.289, 9.08, 19.672], [4.04, 2.573, 25.641], [0.537, 0.089, 20.372], [4.044, 6.453, 24.168], [9.291, 0.089, 23.88], [3.827, 1.228, 18.033], [4.039, 5.016, 25.699], [0.547, 9.294, 21.9], [2.284, 2.613, 23.688], [0.544, 5.013, 25.703], [9.286, 7.867, 23.688], [5.793, 0.09, 23.876], [7.418, 9.224, 21.515], [8.526, 8.297, 16.229], [7.553, 1.519, 22.004], [2.319, 2.829, 21.543], [5.806, 1.2, 20.111], [2.12, 1.461, 19.943], [5.794, 9.118, 25.266], [5.787, 2.616, 23.685], [4.034, 5.431, 20.417], [7.539, 5.018, 25.703], [9.285, 2.844, 21.426], [3.955, 6.733, 22.034], [0.534, 2.571, 25.644], [9.288, 3.868, 25.278], [5.74, 8.064, 21.598], [5.793, 5.337, 23.884], [3.96, 1.429, 21.903], [7.541, 6.456, 24.174], [5.812, 6.46, 20.371], [6.165, 7.088, 16.23], [2.295, 9.115, 25.266], [0.545, 6.45, 24.171], [7.567, 0.157, 20.124], [7.488, 4.003, 21.56], [2.3, 7.862, 23.682], [7.534, 2.575, 25.646], [4.048, 7.824, 25.639], [9.293, 5.341, 23.891], [2.214, 8.0, 21.563], [4.041, 1.204, 24.166], [0.433, 5.287, 19.643], [2.179, 6.41, 20.157], [7.632, 6.713, 22.023], [0.638, 4.001, 21.283], [0.55, 7.821, 25.638], [6.306, 2.027, 16.842], [2.293, 5.335, 23.881], [9.292, 9.12, 25.271], [0.559, 1.505, 21.991], [4.401, 6.29, 18.376], [0.542, 10.262, 25.697], [7.652, 5.479, 20.124], [3.919, 0.116, 20.255], [4.114, 3.985, 21.873], [2.289, 0.087, 23.877], [0.54, 1.203, 24.171], [2.29, 3.867, 25.274], [0.135, 10.04, 17.91], [5.794, 7.866, 23.682], [8.213, 9.838, 15.075], [8.909, 8.912, 13.48], [3.83, 3.967, 17.055], [7.71, 3.766, 12.988], [2.679, 0.601, 13.677], [9.804, 6.603, 17.708], [9.479, 9.192, 20.005], [7.273, 4.83, 17.789], [9.513, 0.652, 15.724], [3.37, 9.243, 14.335], [4.914, 0.705, 16.361], [2.873, 5.893, 17.156], [5.716, 3.629, 17.758], [2.15, 8.569, 15.853], [9.217, 4.089, 19.718], [0.708, 9.934, 13.067], [2.833, 3.828, 19.748], [8.524, 5.43, 14.912], [6.263, 10.079, 15.144], [2.24, 9.418, 20.006], [0.455, 8.116, 14.987], [2.418, 2.732, 18.096], [6.337, 3.624, 11.596], [4.512, 9.177, 16.807], [9.418, 6.532, 20.208], [5.645, 7.92, 18.096], [8.113, 6.265, 16.616], [9.286, 1.301, 20.084], [7.627, 6.225, 12.511], [5.634, 3.946, 19.723], [7.59, 9.913, 18.281], [1.392, 4.673, 17.846], [9.177, 8.558, 18.129], [4.97, 9.494, 10.4], [5.058, 8.208, 14.923], [1.909, 7.601, 17.526]]}, "structure_after_r2SCAN": {"cell_angstrom": [10.5, 10.5, 31.0], "elements": "O O O O O O Si O O O O Si O Si O O O O O O Si Si O O O Si O O Si Si O O Si O O O Si Si O O O Si O Si O Si O O O O O Si Si Si O O Si Si O Si O Si O Si O O O Si O O O Si O O O Hf O O O Hf Hf Hf O O O Hf Hf O O O O O O O O O O O Hf O O Hf O Hf O Hf O O Hf Hf O O Hf O O Hf Hf Hf O O O O O Hf Hf Hf O O O O O O Hf O O O Hf Hf O O Hf Hf O O Sn O O O Sn O O O O O Sn Sn Sn Sn O O O O O O O Sn Sn O O Sn Sn O O O O O Sn O Sn O", "tags": "100011010110110101000100011010111101001101001011100110001101101100100010121122221211212212122221111112212112212121122112222121111212211211122212111111111111111111111111111111111111", "positions_angstrom": [[2.327, 5.332, 12.3], [0.661, 9.747, 8.272], [6.392, 0.08, 6.008], [7.056, 6.276, 7.897], [1.167, 1.822, 12.807], [6.625, 4.396, 9.794], [3.548, 4.322, 8.519], [1.562, 0.169, 15.534], [1.014, 5.761, 5.65], [0.422, 0.24, 10.569], [3.309, 6.985, 15.229], [2.032, 4.522, 5.948], [4.729, 6.487, 11.853], [6.479, 9.187, 10.0], [0.21, 8.219, 6.154], [8.652, 1.967, 9.548], [8.786, 9.761, 6.997], [3.558, 5.288, 9.831], [6.623, 9.384, 8.422], [3.448, 2.837, 9.167], [7.683, 5.137, 8.828], [3.424, 9.967, 10.484], [4.848, 4.446, 7.55], [6.923, 8.059, 6.072], [3.56, 4.6, 5.297], [10.138, 6.587, 9.581], [4.541, 3.933, 11.978], [0.083, 6.417, 8.061], [0.771, 9.34, 9.818], [8.781, 2.547, 8.022], [6.631, 1.794, 11.271], [10.004, 5.067, 12.762], [10.466, 8.51, 13.41], [0.664, 2.19, 16.898], [0.452, 0.403, 5.894], [0.59, 7.357, 12.5], [10.4, 6.648, 6.451], [6.131, 1.59, 6.575], [0.666, 5.725, 10.466], [6.13, 8.151, 13.232], [1.228, 3.154, 5.5], [0.784, 5.815, 12.064], [7.602, 1.926, 7.134], [0.953, 1.858, 6.461], [10.18, 8.15, 10.028], [5.069, 4.354, 5.943], [8.705, 5.918, 9.822], [2.222, 8.835, 10.399], [3.893, 1.621, 14.755], [2.431, 1.623, 7.07], [10.278, 2.245, 7.515], [0.224, 0.736, 16.346], [8.039, 1.157, 10.829], [3.51, 1.493, 8.262], [5.62, 2.829, 5.623], [5.017, 1.381, 7.728], [6.228, 7.092, 12.013], [8.455, 5.079, 13.304], [8.871, 6.285, 5.964], [3.736, 5.248, 11.458], [7.662, 10.114, 10.594], [7.275, 6.494, 6.306], [6.757, 7.72, 10.629], [0.187, 0.76, 12.081], [2.263, 4.556, 7.56], [8.531, 4.134, 7.89], [9.119, 1.18, 12.08], [10.399, 9.663, 6.827], [6.222, 5.468, 5.551], [3.064, 0.186, 9.071], [3.336, 0.4, 11.776], [7.186, 9.444, 6.887], [7.322, 7.56, 18.356], [3.835, 10.593, 25.455], [3.857, 9.568, 21.566], [9.131, 8.257, 21.427], [9.072, 2.947, 23.454], [7.332, 8.153, 25.41], [7.338, 10.596, 25.458], [5.583, 4.194, 25.038], [5.621, 3.006, 21.312], [7.334, 1.536, 23.932], [0.339, 7.105, 21.882], [5.059, 9.339, 19.388], [3.833, 2.9, 25.405], [0.333, 0.366, 20.182], [3.838, 6.781, 23.932], [9.085, 0.417, 23.644], [3.624, 1.305, 17.853], [3.832, 5.344, 25.463], [0.331, 9.591, 21.704], [2.078, 2.94, 23.452], [0.338, 5.34, 25.467], [9.08, 8.194, 23.452], [5.587, 0.418, 23.64], [7.211, 9.524, 21.229], [8.347, 8.483, 16.006], [7.357, 1.82, 21.758], [2.126, 3.119, 21.298], [5.609, 1.483, 19.883], [1.868, 1.726, 19.682], [5.587, 9.446, 25.03], [5.58, 2.944, 23.449], [3.824, 5.678, 20.202], [7.333, 5.345, 25.467], [9.11, 3.151, 21.196], [3.773, 7.039, 21.786], [0.328, 2.898, 25.408], [9.082, 4.195, 25.042], [5.524, 8.38, 21.362], [5.586, 5.665, 23.648], [3.753, 1.731, 21.636], [7.335, 6.784, 23.937], [5.567, 6.82, 20.028], [5.984, 7.177, 16.088], [2.088, 9.442, 25.03], [0.338, 6.778, 23.935], [7.384, 0.486, 19.87], [7.309, 4.3, 21.393], [2.094, 8.19, 23.445], [7.327, 2.902, 25.41], [3.842, 8.151, 25.403], [9.086, 5.668, 23.655], [2.003, 8.262, 21.335], [3.834, 1.532, 23.93], [0.154, 5.622, 19.314], [1.977, 6.613, 19.936], [7.36, 7.026, 21.781], [0.469, 4.276, 20.94], [0.343, 8.149, 25.402], [6.128, 2.299, 16.766], [2.086, 5.662, 23.645], [9.086, 9.447, 25.035], [0.367, 1.817, 21.767], [4.238, 6.278, 18.089], [0.336, 10.589, 25.461], [7.425, 5.745, 19.964], [3.72, 0.384, 19.984], [3.901, 4.298, 21.686], [2.083, 0.414, 23.641], [0.334, 1.53, 23.935], [2.084, 4.194, 25.038], [-0.009, 10.221, 17.61], [5.587, 8.193, 23.445], [8.097, 9.932, 14.707], [8.873, 8.83, 13.268], [3.621, 4.051, 16.773], [7.779, 3.624, 13.061], [2.638, 0.69, 13.587], [9.661, 6.843, 17.577], [9.302, 9.482, 19.765], [7.083, 5.085, 17.628], [9.419, 0.736, 15.358], [3.288, 9.3, 14.144], [4.878, 0.851, 16.273], [2.681, 5.961, 16.874], [5.493, 3.942, 17.581], [2.08, 8.7, 15.716], [8.982, 4.393, 19.482], [0.659, 9.932, 12.974], [2.83, 3.965, 19.481], [8.44, 5.582, 14.82], [6.17, 10.235, 14.965], [2.021, 9.677, 19.804], [0.363, 8.186, 14.925], [2.233, 2.867, 17.883], [6.433, 3.682, 11.612], [4.39, 9.302, 16.623], [9.178, 6.814, 20.042], [5.404, 7.978, 17.969], [7.96, 6.492, 16.473], [9.11, 1.61, 19.863], [7.316, 5.929, 12.397], [5.522, 4.248, 19.56], [7.465, 10.285, 18.027], [1.199, 4.81, 17.648], [8.957, 8.868, 17.89], [4.945, 9.444, 10.415], [4.96, 8.328, 14.783], [1.875, 7.719, 17.381]]}, "run_times": ["melt and quench of 2 cells with the learned potential PET-MAD, 64 runs (180 atoms): 2,368 to 6,278 s each on 4 vCPUs (AMD EPYC, Intel Xeon).", "r²SCAN relaxation, 126 runs (180 atoms): 95 to 953 s each on 16 vCPUs (AMD EPYC, Intel Xeon).", "HSE06 single point, 4 runs (180 atoms): 495 to 912 s each on 16 vCPUs (AMD EPYC, Intel Xeon)."]}